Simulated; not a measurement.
{"property": "capture of carriers at a defect's level", "host": "silicon", "formula": "Si", "space_group": "Fd-3m", "defect": "Al on a site of Si next to an interstitial C", "symbol": "Al_Si–C_i", "level": "(0/-1)", "method": "Every value is calculated by DFT, and not measured, in our plane-wave PAW DFT code. Each is under its method's name: the screened hybrid HSE06; DD-r²SCAN, which is r²SCAN with a share of 1/ε∞ = 0.089 of unscreened exact exchange; the middle-range hybrid HISS; or plain r²SCAN, whose gap is too narrow. The cell has 216 sites, on r²SCAN's lattice, with a shifted 2×2×2 k-mesh and smooth cutoffs centred on 390 eV (HSE06, DD-r²SCAN, HISS and r²SCAN). Each charge's start came from a search of many sites, shapes and spins in r²SCAN and HSE06, on an earlier build. HSE06 relaxed those starts. To find two states that a downhill path joins, one charge's structure is then given the other charge and relaxed. Each method relaxed both states at those spins, and followed each along the line through the minima, with closed shells kept unpolarised. Lower electronic states were searched for at both minima's structures, and not at the other points. The points take a looser SCF tolerance than the default, which moved a test's energy by under 0.2 meV. Where the carrier leaves its orbital on the defect, the difference of the two curves is extended as a straight line. Levels have Kumagai and Oba's correction (Phys. Rev. B 89, 195205), and count from that method's own band edges. Cross-sections follow Alkauskas, Yan and Van de Walle (Phys. Rev. B 90, 075202), on each method's anharmonic curves. All take HSE06's electron–phonon coupling with the bands within 26 meV of the edge, uncorrected for the cell's charge, and a point charge's Sommerfeld factor at HSE06's harmonic mean mass. That analysis is by our own code. There is no spin–orbit coupling, dispersion term, vibrational entropy or narrowing of the gap by vibrations.", "lab_check": {"result": "This kind missed most of the marks that were set before it was compared with measurements. Only its levels passed. The figures are HSE06's, mostly for Si, Ge and GaN, and no gate oxide or silicon nitride was checked.", "levels": "Passed in HSE06 and DD-r²SCAN, and missed in the other two. 55 of 57 were found, and missed by 0.13 eV on average (10% of the gap), and by up to 0.67. DD-r²SCAN's missed by 0.13, HISS's by 0.18 and r²SCAN's by 0.28. Differences within a host missed by 0.14 eV, which is 90% of their mean size, though those over 0.2 eV had the right sign in 93% of pairs. The only three in oxides (Ga₂O₃ and ZnO) were all about 0.4 eV too shallow (34 to 71% of their depth). HSE06's gaps of GaN and AlN are 8% too narrow, and the other hybrids' 5 to 16% too wide. Oxides' gaps may be further off.", "relaxation_energies": "Missed. 20 were too large by 0.17 eV on average (53% of the measured mean), as an offset and not a factor, and the other hybrids' were larger still. In GaN about 0.07 eV of that comes from how the measured ones are defined. Changes within a host were good to 28%, and those over 0.1 eV had the right sign in 96% of pairs. Ten phonon energies were 37% too low, largely as they leave out the ions beyond the cell.", "light": "Missed. All 16 energies were too low, by 0.45 eV on average (17%; DD-r²SCAN's missed by 12% and HISS's by 11%) and by up to 1.3 in ZnO, though changes over 0.2 eV within a host all had the right sign. Ten widths in GaN were within 11% on average, but their order was unreliable.", "cross_sections": "Missed badly. 30 of 44 got a value. The 16 that release under three times their relaxation energy were off by a median factor of 10, and by up to 10⁵. The other 14 were off by a median factor of about 6,000, and by up to 10¹⁰ or more, nearly all too low, as were all 7 at attractive centres.", "barriers": "Missed. The cross-sections' own had a value for only 11, which missed by 0.02 eV on average, or as much as their size. Of the 16 classical barriers on the curves, 8 were under 0.1 eV, and the rest were 0.12 to 2.3 eV. So a high barrier or a small cross-section here doesn't show that the real capture is slow."}, "known_error": "A random sample, of 69 levels of 25 defects, was repeated in HSE06 in a cell about twice as large, at one k-point. In gaps over 2 eV the levels moved by 0.3% of the gap on average, the relaxation energies by 1.5% of their mean and the barriers by 5% of theirs. In narrower gaps those were 1.3%, 7% and 27%, the last mostly in a few cases. Cross-sections typically moved under twofold, but at worst by over 10⁵ (in Ge). By the later, fuller set of those repeats, about one in nine distances between the minima, and one in seven Huang–Rhys factors, moved by 10% or more. Searching 26 crossings in all coordinates changed their barriers by about 20% of their mean, and lowered 5 by over 0.1 eV. In a small cell, VASP's HSE06 repeated 172 sums of the two relaxation energies to 0.3% of their mean in the wider gaps, and to 0.5% in the narrower. In one more it ended in another electronic state, and was 55% higher. A barrier that rests on an extended curve is rough. Searching 61 defects again, with three times the random moves, found a lower state at 7 of their 183 stable charges (4%).", "definitions": "Q is the mass-weighted distance along the straight line from the higher charge's minimum (x = 0) to the lower's (x = 1). A charge's relaxation energy is its energy at the other's structure above its own minimum. Its phonon energy is from the cell's curvature along Q about that minimum, and its Huang–Rhys factor counts the phonons in its relaxation. A barrier on the curves is the least classical energy at which the two states meet, with the carrier at its band's edge. Tunnelling or a crossing off the line can make a real activation energy far lower, and a repulsive centre's field adds to it. Marcus's is (released − λ)²/4λ, for the mean relaxation energy λ, where the two are within twofold. A capture is inverted if it releases more than the final charge's relaxation energy. Light's energies are vertical ones, between the level and that band's edge. They're given where they lie in the gap and both charges keep the carrier on the defect, and don't show that it glows. A width is at half height, for a Gaussian. It takes one vibration along the line for all those in the cell, and so is narrower than they would give wherever soft and stiff ones both take part. A cross-section is for direct capture by many phonons alone, into one final structure, and is the coefficient over √(3kT/m), with the density-of-states mass. It leaves out capture through excited or hydrogen-like states, other vibrations, Auger capture and light, so a real one can be far larger. The carrier is taken to be in its band, though many oxides trap holes by themselves. A host's atom between the sites, with an empty site beside it, has sometimes just swung aside by about 1 Å, with its bonds whole. A small v is a vacancy.", "notes_with_values_in_HSE06_unless_they_name_another_method": ["Some of these results are doubtful; see the notes after them."], "band_gap_eV": {"HSE06": 1.14, "DD-r²SCAN": 1.15, "HISS": 1.42, "r²SCAN": 0.77}, "level_above_valence_band_eV": {"HSE06": 0.65, "DD-r²SCAN": 0.65, "HISS": 0.87, "r²SCAN": 0.44}, "distance_between_the_minima_u½Å": {"HSE06": 0.94, "DD-r²SCAN": 0.9, "HISS": 0.97, "r²SCAN": 0.86}, "longest_move_of_an_atom_Å": {"HSE06": 0.1, "DD-r²SCAN": 0.1, "HISS": 0.1, "r²SCAN": 0.09}, "states": [{"charge": 0, "net_spin_μB": 1, "structure_in_HSE06": "One C lies between the sites, with 3 Si at 1.79 to 1.84 Å. One Al lies 0.33 Å from a 4-fold site of Si, with 5 Si at 2.42 to 3.04 Å. Those two atoms are 3.90 Å apart. Of the host's other atoms, these have drawn apart: Si–Si from 2.36 to 3.27 Å.", "relaxation_energy_eV": {"HSE06": 0.1, "DD-r²SCAN": 0.1, "HISS": 0.13, "r²SCAN": 0.08}, "phonon_energy_meV": {"HSE06": 31, "DD-r²SCAN": 32, "HISS": 34, "r²SCAN": 30}, "Huang_Rhys_factor": {"HSE06": 3.3, "DD-r²SCAN": 3.1, "HISS": 3.9, "r²SCAN": 2.7}}, {"charge": -1, "net_spin_μB": 0, "structure_in_HSE06": "One C lies between the sites, with 3 Si at 1.75 to 1.79 Å. One Al lies 0.36 Å from a 4-fold site of Si, with 5 Si at 2.43 to 3.10 Å. Those two atoms are 3.87 Å apart. Of the host's other atoms, these have drawn apart: Si–Si from 2.36 to 3.16 Å.", "relaxation_energy_eV": {"HSE06": 0.1, "DD-r²SCAN": 0.1, "HISS": 0.13, "r²SCAN": 0.08}, "phonon_energy_meV": {"HSE06": 32, "DD-r²SCAN": 32, "HISS": 35, "r²SCAN": 31}, "Huang_Rhys_factor": {"HSE06": 3.3, "DD-r²SCAN": 3.1, "HISS": 3.8, "r²SCAN": 2.7}}], "electron_capture": {"reaction": "Al_Si–C_i(0) + e⁻ → Al_Si–C_i(-1)", "centre": "neutral", "energy_released_eV": {"HSE06": 0.49, "DD-r²SCAN": 0.49, "HISS": 0.55, "r²SCAN": 0.34}, "barrier_on_the_curves_eV": {"HSE06": 0.38, "DD-r²SCAN": 0.42, "HISS": 0.35, "r²SCAN": 0.21}, "Marcus's_barrier_eV": {"HSE06": 0.35, "DD-r²SCAN": 0.39, "HISS": 0.33, "r²SCAN": 0.19}, "emitted_light_eV": {"HSE06": 0.38, "DD-r²SCAN": 0.39, "HISS": 0.42, "r²SCAN": 0.25}, "its_width_at_0_K_eV": {"HSE06": 0.13, "DD-r²SCAN": 0.13, "HISS": 0.16, "r²SCAN": 0.12}, "absorbed_light_that_frees_the_carrier_eV": {"HSE06": 0.59, "DD-r²SCAN": 0.59, "HISS": 0.68, "r²SCAN": 0.42}, "doubts_on_the_cross_section": "In HSE06 the capture releases over three times its relaxation energy, where one vibration gives far too little, and other routes usually take over.", "direct_multiphonon_cross_section_at_300_K_cm²": {"HSE06": 2.5e-18, "DD-r²SCAN": 1.3e-18, "HISS": 3.8e-18, "r²SCAN": 8.2e-17}, "its_range_among_the_hybrids_in_decades": 0.5, "in_HSE06": {"coupling_eV_per_u½Å": 0.019, "coupling_taken_at": "Al_Si–C_i(-1)", "Sommerfeld_factor_at_300_K": 1.0, "coefficient_at_300_K_cm³_per_s": 5.3e-11, "cross_section_cm²": {"150 K": 4e-19, "450 K": 1.1e-17}, "its_activation_energy_near_300_K_eV": 0.09}}, "hole_capture": {"reaction": "Al_Si–C_i(-1) + h⁺ → Al_Si–C_i(0)", "centre": "attractive", "energy_released_eV": {"HSE06": 0.65, "DD-r²SCAN": 0.65, "HISS": 0.87, "r²SCAN": 0.44}, "barrier_rests_on_an_extended_curve_in": "HSE06, DD-r²SCAN, HISS and r²SCAN", "barrier_on_the_curves_eV": {"HSE06": 1.1, "DD-r²SCAN": "0.8 to 1.3, by where the extension begins", "HISS": 1.45, "r²SCAN": 0.51}, "Marcus's_barrier_eV": {"HSE06": 0.73, "DD-r²SCAN": 0.78, "HISS": 1.05, "r²SCAN": 0.38}, "emitted_light_eV": {"HSE06": 0.55, "DD-r²SCAN": 0.56, "HISS": 0.74, "r²SCAN": 0.36}, "its_width_at_0_K_eV": {"HSE06": 0.13, "DD-r²SCAN": 0.13, "HISS": 0.16, "r²SCAN": 0.12}, "absorbed_light_that_frees_the_carrier_eV": {"HSE06": 0.76, "DD-r²SCAN": 0.76, "HISS": 1.01, "r²SCAN": 0.52}, "doubts_on_the_cross_section": "In HSE06 the capture releases over three times its relaxation energy, where one vibration gives far too little, and other routes usually take over. An attractive centre often captures much faster through its hydrogen-like states.", "direct_multiphonon_cross_section_at_300_K_cm²": {"HSE06": 5.4e-21, "HISS": 2.2e-23, "r²SCAN": 7.7e-18}, "its_range_among_the_hybrids_in_decades": 2.4, "in_HSE06": {"coupling_eV_per_u½Å": 0.02, "coupling_taken_at": "Al_Si–C_i(0)", "Sommerfeld_factor_at_300_K": 6.9, "coefficient_at_300_K_cm³_per_s": 8.4e-14, "cross_section_cm²": {"150 K": 4.6e-22, "450 K": 4.9e-20}, "its_activation_energy_near_300_K_eV": 0.13}}, "agreement_between_methods": {"the_level_lies": {"in the gap's upper half": "HSE06, DD-r²SCAN, HISS and r²SCAN"}, "the_lower_barrier_on_the_curves_is": {"the electron's": "HSE06, HISS and r²SCAN"}, "the_electron's_capture_is": {"inverted": "HSE06, DD-r²SCAN, HISS and r²SCAN"}, "the_hole's_capture_is": {"inverted": "HSE06, DD-r²SCAN, HISS and r²SCAN"}, "range_of_λ_among_the_hybrids_as_percent_of_its_mean": 29}, "atoms_in_HSE06": {"orbital_that_takes_the_carrier": "By Löwdin's projections at x = 0.5 and one k-point, which can make like atoms differ, it has 49% on C1 (mostly p), and 6% on the half of the atoms that is furthest from the defect.", "bonds_and_near_distances_that_change_most_Å_from_0_to_-1": ["Si3–C1 1.838 → 1.790", "Si1–C1 1.789 → 1.750", "Si2–C1 1.809 → 1.778", "Si3–Al1 2.665 → 2.638", "Si1–Si3 2.459 → 2.442", "Si7–Si2 2.334 → 2.318"], "columns": "atom | place at x = 0, in Å from the defect's middle | move to x = 1, in Å | moments at x = 0 and 1, in μB", "nearest_atoms": ["Al1 | -1.32 -1.32 -0.58 | 0.02 0.02 0.03 | 0.00 0.00", "C1 | 1.32 1.32 0.58 | 0.00 0.00 0.03 | 0.44 0.00", "Si1 | 0.80 0.80 -1.05 | 0.07 0.07 0.03 | 0.05 0.00", "Si2 | 2.54 2.54 1.09 | -0.02 -0.02 0.01 | 0.05 0.00", "Si3 | 0.09 0.09 1.19 | 0.02 0.02 -0.02 | 0.05 0.00", "Si4 | -2.93 -0.11 -1.93 | 0.01 -0.01 0.00 | 0.00 0.00", "Si5 | -0.11 -2.93 -1.93 | -0.01 0.01 0.00 | 0.00 0.00", "Si6 | -2.79 -2.79 0.85 | 0.01 0.01 0.00 | 0.00 0.00", "Si7 | 3.97 1.17 2.32 | 0.01 0.03 0.00 | 0.03 0.00", "Si8 | -0.35 2.56 -2.06 | 0.01 -0.02 -0.02 | 0.04 0.00", "Si9 | 2.56 -0.35 -2.06 | -0.02 0.01 -0.02 | 0.04 0.00"]}, "curves_in_HSE06": {"columns": "x | Q in u½Å | the cell's energy in eV above its own minimum, of Al_Si–C_i(0) | of Al_Si–C_i(-1). Brackets mark a point that the curve leaves out, as one charge's electrons are changing their state there or before it, and a dash one that wasn't obtained.", "points": ["-5.33 | -5.01 | 2.570 | (3.460)", "-3.81 | -3.59 | 1.382 | 2.151", "-2.45 | -2.30 | 0.590 | 1.160", "-1.17 | -1.10 | 0.137 | 0.476", "0.00 | 0.00 | 0.000 | 0.104", "0.25 | 0.24 | 0.006 | 0.059", "0.50 | 0.47 | 0.026 | 0.026", "0.75 | 0.71 | 0.058 | 0.007", "1.00 | 0.94 | 0.103 | 0.000", "2.15 | 2.02 | 0.478 | 0.144", "3.34 | 3.14 | 1.145 | 0.606", "4.54 | 4.27 | (2.012) | 1.404", "5.79 | 5.44 | – | 2.603"]}, "host_crystal": {"primitive_cell_Å": ["0.0000 2.7221 -2.7221", "-2.7221 -2.7221 0.0000", "0.0000 2.7221 2.7221"], "supercell_matrix": [[-3, -6, -3], [-3, 0, 3], [-3, 0, -3]], "nearest_image_Å": 16.3, "means_over_directions_in_HSE06": {"optical_permittivity": 11.22, "static_permittivity": 11.2}, "masses_of_one_band_and_valley_in_HSE06": {"electron": {"density_of_states": 0.32, "harmonic_mean": 0.26}, "hole": {"density_of_states": 0.57, "harmonic_mean": 0.22}}}, "notes_on_the_results": {"notes_with_values_in_HSE06_unless_they_name_another_method": ["This Al_Si–C_i(0) lies 0.14 eV above the lowest that was found at that charge, and so is metastable. The level between the two charges' lowest states is at 0.80 eV from the valence band's edge.", "In DD-r²SCAN the range of the hole's barrier includes an extension from a point at which two orbitals seem to mix, which tends to be too high."]}, "run_times": ["HSE06 relaxation and search for lower electronic states in our DFT code, 4 runs (217 atoms): 36 to 46 s each on one H100.", "HSE06 in our DFT code: both charges' relaxations, the points of both curves, and the searches for lower electronic states (217 atoms): 389 s on one H100.", "HSE06 relaxation of the perfect supercell, and band edges in the primitive cell, in our DFT code (216 atoms): 16 s on one H200.", "HSE06 electron–phonon couplings with the band edges in our DFT code (217 atoms): 342 s on one H100.", "DD-r²SCAN in our DFT code: both charges' relaxations, the points of both curves, and the searches for lower electronic states (217 atoms): 545 s on one H100.", "DD-r²SCAN relaxation of the perfect supercell, and band edges in the primitive cell, in our DFT code (216 atoms): 20 s on one H200.", "HISS in our DFT code: both charges' relaxations, the points of both curves, and the searches for lower electronic states (217 atoms): 417 s on one H100.", "HISS relaxation of the perfect supercell, and band edges in the primitive cell, in our DFT code (216 atoms): 29 s on one H200.", "r²SCAN in our DFT code: both charges' relaxations, the points of both curves, and the searches for lower electronic states (217 atoms): 3,403 s on 32 vCPUs (Intel Xeon).", "r²SCAN relaxation of the perfect supercell, and band edges in the primitive cell, in our DFT code (216 atoms): 44 s on 32 vCPUs (AMD EPYC)."]}